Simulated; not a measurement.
{"formula": "C14H14N2NiO5S2", "space_group": "P-1", "property": "altermagnetism and spin splitting", "method": {"name": "r²SCAN+rVV10", "program": "dft", "known_error": "Its classing of a given order agreed with a second analysis for all 137 antiferromagnets in our tests, so it is as sure as the calculated order and structure."}, "notes": ["These values belong to the calculated collinear order, which may well not be the real one, and another order would have others.", "The remaining notes are on the crystal's structure and ground state.", "Without a U, the gap in r²SCAN+rVV10 of a compound with moments on an open d shell can be several times too narrow.", "r²SCAN+rVV10 can choose the wrong magnetic order, or give one to a crystal that really has none."], "caution": "The crystal's structure or ground state is in some doubt; see the notes after the results.", "values": {"is_altermagnet": false, "largest_spin_moment_within_a_sphere_μB": 1.64}, "structure": {"cell": {"a": 8.06, "b": 10.137, "c": 10.72, "alpha": 67.05, "beta": 70.96, "gamma": 86.67}, "sites": [["N", "2i", 0.1166, 0.1223, 0.1663], ["N", "2i", 0.1347, 0.5484, 0.7286], ["H", "2i", 0.0817, 0.5086, 0.308], ["H", "2i", 0.0548, 0.3048, 0.6106], ["H", "2i", 0.12, 1.0008, 0.3714], ["H", "2i", 0.123, 0.2234, 0.9566], ["H", "2i", 0.1613, 0.0873, 0.6064], ["H", "2i", 0.1864, 0.521, 0.0343], ["H", "2i", 0.2649, 0.8018, 0.3146], ["H", "2i", 0.2615, 0.0331, 0.8806], ["H", "2i", 0.2687, 0.4241, 0.1533], ["H", "2i", 0.3478, 0.0677, 0.4773], ["H", "2i", 0.3697, 0.5856, 0.7548], ["H", "2i", 0.474, 0.9154, 0.8048], ["H", "2i", 0.4821, 0.2649, 0.1615], ["H", "2i", 0.5266, 0.409, 0.6728], ["Ni", "2i", 0.0068, 0.7111, 0.7828], ["C", "2i", 0.0528, 0.4691, 0.6876], ["C", "2i", 0.1309, 0.364, 0.641], ["C", "2i", 0.1558, 0.0047, 0.2634], ["C", "2i", 0.156, 0.1276, 0.0328], ["C", "2i", 0.2198, 0.256, 0.3936], ["C", "2i", 0.2359, 0.8928, 0.231], ["C", "2i", 0.2338, 0.0195, 0.991], ["C", "2i", 0.2597, 0.7758, 0.8356], ["C", "2i", 0.2784, 0.8989, 0.091], ["C", "2i", 0.2755, 0.1469, 0.5154], ["C", "2i", 0.3013, 0.5217, 0.7238], ["C", "2i", 0.3056, 0.3381, 0.6341], ["C", "2i", 0.3906, 0.4202, 0.6774], ["C", "2i", 0.4184, 0.8047, 0.87], ["O", "2i", 0.072, 0.221, 0.3923], ["O", "2i", 0.1357, 0.6835, 0.9314], ["O", "2i", 0.2161, 0.4226, 0.0822], ["O", "2i", 0.2577, 0.8384, 0.7098], ["O", "2i", 0.3206, 0.3645, 0.3041], ["S", "2i", 0.3878, 0.7578, 0.0561], ["S", "2i", 0.4257, 0.2145, 0.5727]], "relaxed_in": "r²SCAN+rVV10", "starting_structure": "a measured one from the Crystallography Open Database"}, "ground_state": {"method": "r²SCAN+rVV10", "program": "dft", "energy_above_hull_meV_per_atom": 205, "magnetic_order": "antiferromagnetic", "kind_of_order_is_decided_in_this_method": false}, "notes_on_the_results": {"notes": ["In the calculated order, spins are opposed in all of the Ni–Ni pairs at 4.92 Å and in all at 6.61 Å. The real crystal's pattern can be another.", "It isn't an altermagnet, since an inversion takes one spin's atoms to the other's, which makes the two spins' bands the same at every k-point. None of the orders that were searched is one.", "The remaining notes are on the crystal's structure and ground state.", "The magnetic order is undecided, since the lowest states are too close to rank with confidence."]}}